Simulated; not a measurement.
{"formula": "BaNi2Rh", "space_group": "Pmmn", "property": "electric field gradients and quadrupole couplings", "method": {"name": "r²SCAN", "program": "our DFT code", "known_error": "In our tests on 74 crystals, 83 quadrupole couplings of various elements lay typically 10% from the measured ones, and within 25% four times in five, though small ones can be far off."}, "notes": ["The gradients are for atoms at rest. Vzz is the tensor's principal value of largest size. A coupling is the size of eQVzz/h, for the isotope's tabulated quadrupole moment Q (Stone, IAEA, INDC(NDS)-0833, 2021).", "The gradient at Ni is less sure than the known error says. In our repeats of gradients over 0.3 × 10²¹ V/m² that passed our other checks, our DFT code's and VASP's sizes differed by over a quarter at 17 of 48 sites of Ni and 12 of 44 of Ir, against 4% of all others."], "caution": "Some of these results are doubtful; see the notes after them.", "structure": {"origin_choice": 2, "cell": {"a": 4.2, "b": 6.913, "c": 5.701}, "sites": [["Ba", "2a", 0.25, 0.25, 0.0981], ["Ni", "4e", 0.25, 0.0698, 0.5761], ["Rh", "2b", 0.25, 0.75, 0.4143]], "relaxed_in": "r²SCAN", "starting_structure": "a calculated one from the Alexandria database"}, "values": {"sites": {"Ba": {"Vzz_1e21_V_per_m2": -17.1, "asymmetry": 0.03, "Vzz_axis": "along c", "isotope": "137Ba", "quadrupole_coupling_size_MHz": 97.7, "highest_NQR_line_MHz": 48.9}, "Ni": {"Vzz_1e21_V_per_m2": -3.79, "asymmetry": 0.6, "isotope": "61Ni", "quadrupole_coupling_size_MHz": 14.8, "highest_NQR_line_MHz": 7.86}, "Rh": {"Vzz_1e21_V_per_m2": 5.56, "asymmetry": 0.61}}}, "ground_state": {"method": "r²SCAN", "program": "our DFT code", "energy_above_hull_meV_per_atom": 58, "magnetic_order": "none", "kind_of_order_is_decided_in_this_method": false}, "notes_on_the_results": {"notes": ["At Ni and Rh, a coarser mesh of k-points may change the gradient by up to a quarter, or by 0.04 × 10²¹ V/m² where it is small.", "The remaining notes are on the crystal's structure and ground state.", "Another structure of this formula, one from Alexandria in space group R-3m, lies 12 meV per atom below the crystal.", "The magnetic order is undecided, since the lowest states are too close to rank with confidence."]}, "run_times": {"this_property": ["Our DFT code, r²SCAN single point with electric field gradients, 2 runs (8 atoms): 13 s (1,120 k-points) and 22 s (2,376 k-points) on 16 vCPUs (AMD EPYC)."]}}